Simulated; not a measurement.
{"formula": "Tl4GeSe4", "space_group": "C2/c", "property": "Bader charges", "method": {"name": "r²SCAN+rVV10, with Bader's analysis of the density", "program": "our DFT code", "known_error": "In our tests on over 100 crystals, our DFT code's and VASP's mean charges of an element differed by 0.01 e in the median, and by about 0.3 e at most, in perchlorates, where our DFT code's match a calculation with all the electrons."}, "notes": ["Sites are numbered by element in the order of the structure's list, and are given only where an element's atoms differ by 0.05 e or more.", "A Bader charge is not an oxidation state: in a salt it's usually smaller, and in an alloy it also counts how the atoms share the space.", "Our own script averages the atoms' charges, and gives any maximum of the density on a bond between two like atoms of a non-metal or metalloid to those atoms.", "The values leave out spin–orbit coupling.", "The remaining notes are on the crystal's structure and ground state.", "The gap in r²SCAN+rVV10 is typically 20 to 30% too narrow, by our tests.", "With spin–orbit coupling a gap in r²SCAN+rVV10 is usually too narrow, so it needn't be nearer the real one than the gap without."], "caution": "The crystal's structure or ground state is in some doubt; see the notes after the results.", "structure": {"cell": {"a": 11.704, "b": 7.328, "c": 24.921, "beta": 99.88}, "sites": [["Tl", "4a", 0, 0, 0], ["Tl", "4e", 0, 0.169, 0.25], ["Tl", "8f", 0.1089, 0.2193, 0.8205], ["Tl", "8f", 0.192, 0.4602, 0.5016], ["Tl", "8f", 0.1902, 0.1307, 0.6645], ["Ge", "8f", 0.0621, 0.3772, 0.1239], ["Se", "8f", 0.0145, 0.3459, 0.5753], ["Se", "8f", 0.1042, 0.1911, 0.3811], ["Se", "8f", 0.1537, 0.4575, 0.2128], ["Se", "8f", 0.1989, 0.2181, 0.0822]], "relaxed_in": "r²SCAN+rVV10", "starting_structure": "a calculated one from the Materials Project"}, "values": {"mean_charges_e": {"Tl": 0.52, "Ge": 1.01, "Se": -0.77}, "charges_of_unlike_sites_e": {"Tl1": 0.57, "Tl2": 0.47, "Tl3": 0.53, "Tl4": 0.52, "Tl5": 0.52}, "mean_basin_volumes_Å3": {"Tl": 30.0, "Ge": 15.1, "Se": 32.1}}, "ground_state": {"method": "r²SCAN+rVV10", "program": "our DFT code", "energy_above_hull_meV_per_atom": 0, "magnetic_order": "none"}, "notes_on_the_results": {"notes": ["The remaining notes are on the crystal's structure and ground state.", "The ground state's band edges weren't searched for again with spin–orbit coupling, so its gap with that may be too wide."]}, "run_times": {"this_property": ["Our DFT code, r²SCAN+rVV10 single point with Bader charges (36 atoms, 48 k-points): 48 s on 16 vCPUs (AMD EPYC)."]}}